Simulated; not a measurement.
{"formula": "Li5AlSi2O8", "space_group": "C2", "property": "refractive index and optical absorption", "method": {"name": "r²SCAN by independent particles, moved to HSE06's gap, without excitons, local fields, phonons or spin–orbit coupling", "program": "dft", "known_error": "In our tests on 54 crystals with direct gaps over 1.2 eV, it missed the refractive index measured below the gap by 3% on average, while Abbe numbers were about a quarter too high, and absorption near the edge was often only half the measured."}, "notes": ["The onsets share the error of HSE06's gap. In our tests on 19 crystals other than halides to which it gave over 6 eV, HSE06 missed the measured gap, mostly an edge of absorption, by 0.65 eV on average, and was usually too narrow.", "The remaining notes are on the crystal's structure and ground state.", "The gap in r²SCAN is typically 20 to 30% too narrow, by our tests."], "structure": {"cell": {"a": 7.199, "b": 7.23, "c": 6.228, "beta": 90.14}, "sites": [["Li", "2a", 0, 0, 0], ["Li", "2a", 0, 0.3551, 0], ["Li", "2b", 0, 0.3668, 0.5], ["Li", "4c", 0.1917, 0.6501, 0.761], ["Al", "2b", 0, 0.9964, 0.5], ["Si", "4c", 0.1757, 0.6673, 0.2468], ["O", "4c", 0.0273, 0.5021, 0.2517], ["O", "4c", 0.0492, 0.8607, 0.2744], ["O", "4c", 0.1862, 0.153, 0.5376], ["O", "4c", 0.2003, 0.1762, 0.9657]], "relaxed_in": "r²SCAN", "starting_structure": "a calculated one from the Materials Project"}, "values": {"refractive_index_at_long_wavelengths": 1.57, "electronic_permittivity": 2.46, "refractive_index_at_589_nm": 1.58, "refractive_index_at_589_nm_by_polarisation": {"at 18° from c": 1.57, "along b": 1.58, "at 18° from a": 1.59}, "birefringence_at_long_wavelengths": 0.011, "birefringence_at_589_nm": 0.012, "abbe_number": 73, "onset_of_direct_absorption_at_1_per_μm_eV": 7.08, "onset_above_band_gap_eV": 0.49, "onset_of_direct_absorption_at_10_per_μm_eV": 8.2, "direct_absorption_at_589_nm_per_μm": 0, "efficiency_of_an_ideal_solar_cell_0.5_μm_thick_by_direct_absorption_percent": 0.0}, "ground_state": {"method": "r²SCAN", "program": "dft", "energy_above_hull_meV_per_atom": 17, "magnetic_order": "none"}, "notes_on_the_results": {"notes": ["Every transition is moved up by 1.10 eV, which makes the least direct gap 6.63 eV, as in HSE06. The band gap in HSE06 is 6.59 eV, and without phonons nothing is absorbed between the two.", "The transition across r²SCAN's least direct gap, at Γ, is weak: its Kane energy 2|p|²/m is 0.18 eV, as a mean over polarisations. The first transition at that point whose mean Kane energy is 1 eV or more lies 0.68 eV higher.", "Direct absorption that is under 1 per μm, but can still matter in a thick piece, begins at the least direct gap of 6.63 eV.", "Some polarisation reaches 1 per μm at 6.97 eV, and at 7.27 eV all of them do, a spread of 0.30 eV. The first polarisation lies at 27° from c and the last along a, 65° apart.", "Up to 14 eV, the mean ε₂, smoothed by 0.1 eV, has a peak of 2.8 at 11.2 eV."]}, "run_times": {"this_property": ["HSE06 single point with band energies (16 atoms, 32 k-points, bands at 1 k-point): 18 s on 16 vCPUs (Intel Xeon).", "r²SCAN single point with independent-particle optics (16 atoms, 96 k-points, 48-point k-mesh for the optics, 80 bands, k·p interpolation between the k-points): 48 s on 4 vCPUs (Intel Xeon).", "r²SCAN single point with independent-particle optics (16 atoms, 96 k-points, 1 k-point for the optics, 29 empty bands): 25 s on 4 vCPUs (Intel Xeon).", "Together these used 9.7 vCPU-minutes."]}}